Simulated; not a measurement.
{"formula": "Sr2YSbO6", "space_group": "P2_1/c", "property": "point defect", "of": {"defect": "N on O's site", "site": ["O", "4e", 0.2683, 0.7008, 0.039]}, "method": {"name": "HSE06 supercell at one k-point, with the atoms held where r²SCAN left them after a search in PBEsol, and corrected for its size", "program": "VASP 6.6.1, with our DFT code for the band gap and the permittivities, and pydefect 0.10.1 for the correction"}, "notes": ["Charges from +1 to −1 were calculated, in a supercell of 80 atoms whose images lie 11.6 Å apart. There, at one mean-value k-point, away from Γ, VASP relaxed twelve defect structures with PBEsol, and then, with r²SCAN, the best at each charge that the defect held. A relaxation stops, often at its first step in the second functional, once it is predicted to gain under 4 meV more in the first or 8 meV in the second, and that gain is counted. One that runs out of steps may have up to 50 meV left. The size correction (after Kumagai and Oba) uses a static permittivity of 15.4 to 17.5 by axis. Of three sites it is on the one that is lowest at a charge of −1, by 0.00 and 0.03 eV in PBEsol. Its other charges were started only there, and on another site its levels may differ.", "VASP then ran HSE06 on three of the defect's structures and on the perfect cell, with the atoms held. Those are the states that were stable in r²SCAN or might become so, and the hybrid hasn't tested any other charge. The valence-band top is the perfect cell's highest level, moved by r²SCAN's step from its k-point to the true top, and the gap of 5.8 eV is HSE06's by our DFT code. These values leave out spin–orbit coupling, which hardly changes the ground state's gap.", "Each charge's spin was chosen at a k-point that splits degenerate levels, and in PBEsol unless another came close there, so a higher one may be the true one. Only the nearest neighbours are listed, so longer bonds may be left out.", "The remaining notes are on the crystal's structure and ground state.", "The gap in r²SCAN is typically 20 to 30% too narrow, by our tests."], "caution": "Some of these results are doubtful; see the notes after them.", "values": {"host_band_gap_eV": 5.77, "stable_charges": [1, 0, -1], "transition_levels": [{"charges": "+1/0", "above_valence_band_eV": 1.47, "below_conduction_band_eV": 4.3}, {"charges": "0/-1", "above_valence_band_eV": 2.46, "below_conduction_band_eV": 3.31}]}, "structure": {"cell": {"a": 5.814, "b": 5.865, "c": 10.07, "beta": 125.03}, "sites": [["Sr", "4e", 0.2583, 0.0328, 0.7505], ["Y", "2a", 0, 0, 0], ["Sb", "2d", 0.5, 0, 0.5], ["O", "4e", 0.1893, 0.0201, 0.2651], ["O", "4e", 0.2683, 0.7008, 0.039], ["O", "4e", 0.3438, 0.228, 0.0414]], "relaxed_in": "r²SCAN", "starting_structure": "a calculated one from the Materials Project"}, "ground_state": {"method": "r²SCAN", "program": "our DFT code", "energy_above_hull_meV_per_atom": 0, "magnetic_order": "none"}, "notes_on_the_results": {"notes": ["As the Fermi level rises through the gap, the defect's charge goes from +1 to 0, then −1. (+1/0) lies 1.47 eV above the valence-band top and 4.30 eV below the conduction-band bottom. (0/−1) lies 2.46 eV above the valence-band top and 3.31 eV below the conduction-band bottom.", "Counting from the valence-band top, the study from r²SCAN's energies, in the same gap, has (+1/0) at 1.52 eV; (0/−1) at 2.52 eV.", "At a charge of −1, it has 1 Sb at 1.97 Å, 1 Y at 2.17 Å and 3 Sr at 2.57 to 2.82 Å, where O had 1 Sb at 1.99 Å, 1 Y at 2.23 Å and 3 Sr at 2.56 to 2.93 Å. At a charge of 0, with one unpaired electron and 80% of the atoms' spin on one N, it has 1 Sb at 2.02 Å, 1 Y at 2.28 Å and 3 Sr at 2.65 to 2.90 Å, where O had 1 Sb at 1.99 Å, 1 Y at 2.23 Å and 3 Sr at 2.56 to 2.93 Å. At a charge of +1, with two unpaired electrons and 78% of the atoms' spin on one N, it has 1 Sb at 2.09 Å, 1 Y at 2.40 Å and 3 Sr at 2.79 to 3.00 Å, where O had 1 Sb at 1.99 Å, 1 Y at 2.23 Å and 3 Sr at 2.56 to 2.93 Å.", "HSE06 often makes so wide a gap too narrow, by a few tenths of an eV or, in the widest, by over 2 eV, so levels may lie further from one edge or both than is given, and one just inside the true gap may be missed.", "The remaining notes are on the crystal's structure and ground state.", "Learned potentials relaxed some other structures of this formula and put them higher, and DFT didn't calculate them, so one may still be lower."], "on_the_method": {"known_error": "Only two deep acceptors' levels were checked, which were 0.06 and 0.13 eV deeper than measured."}}, "run_times": {"this_property": ["Our DFT code, r²SCAN single point (20 atoms, 36 k-points): 12 s on 4 vCPUs (AMD EPYC).", "Our DFT code, HSE06 single point with band energies (20 atoms, 24 k-points, bands at 4 k-points): 97 s on 16 vCPUs (AMD EPYC).", "Our DFT code, r²SCAN single point with band energies (20 atoms, 64 k-points, bands at 4 k-points): 16 s on 4 vCPUs (AMD EPYC).", "Our DFT code, r²SCAN DFPT Γ-point phonons, permittivity and Born charges with their ground state (20 atoms, 36 k-points, further k-points of its own for the field's response): 40 s on 16 vCPUs (AMD EPYC).", "pydefect, finite-size charge corrections, 14 runs: 2 to 3 s each on 4 vCPUs, summing to 39 s.", "Its runs, timed or not, include those on the perfect crystal, and the semilocal search for the defect's structures."]}}